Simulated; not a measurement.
{"formula": "MgCuAs", "space_group": "P6_3mc", "property": "refractive index and optical absorption", "method": {"name": "r²SCAN with spin–orbit coupling, by independent particles, with the shift that would give HSE06's gap without the coupling, and without excitons, local fields or phonons", "program": "dft"}, "notes": ["Optical spectrum by independent particles, in the DFT code with r²SCAN and spin–orbit coupling, on the structure that r²SCAN relaxed, without excitons, local fields or phonons. Each transition is smeared by 0.1 eV, which limits how well an onset is placed."], "caution": "Some of these results are doubtful; see the notes after them.", "values": {"refractive_index_at_589_nm": null, "onset_of_direct_absorption_at_1_per_μm_eV": null}, "structure": {"cell": {"a": 4.098, "c": 6.738}, "sites": [["Mg", "2a", 0, 0, 0], ["Cu", "2b", "1/3", "2/3", 0.1827], ["As", "2b", "1/3", "2/3", 0.7963]], "relaxed_in": "r²SCAN", "starting_structure": "a calculated one from the Alexandria database"}, "ground_state": {"method": "r²SCAN", "program": "dft", "energy_above_hull_meV_per_atom": 45, "magnetic_order": "none"}, "notes_on_the_results": {"notes": ["Since the unshifted direct gap with the coupling is so narrow, none of the figures in these notes is given as a value.", "Every transition is moved up by 0.23 eV, which without the coupling would make the least direct gap 0.32 eV, as in HSE06. The coupling narrows r²SCAN's least direct gap by 0.03 eV, to 0.06 eV, which the shift makes 0.29 eV. It narrows r²SCAN's band gap by 0.05 eV, and the same change turns the 0.32 eV in HSE06 into 0.27 eV.", "Averaged over polarisations, absorption reaches 1 per μm (10⁴ cm⁻¹) at 0.34 eV, which is 0.06 eV above the band gap of 0.27 eV, and 10 per μm at 1.95 eV. At 589 nm (2.10 eV) it is 15 per μm.", "Some polarisation reaches 1 per μm at 0.32 eV, and at 0.43 eV all of them do, a spread of 0.11 eV. By axis, it is first reached at 0.43 eV across c and 0.32 eV along c.", "Up to 7 eV, the mean ε₂, smoothed by 0.1 eV, has peaks of 26 at 3.3 eV and 21 at 4.2 eV.", "With the ions held, the mean permittivity is 17.27 in the static limit, for a long-wave index of 4.16 and a birefringence of 0.243. At 589 nm the mean refractive index is 4.63 (4.47 across c and 4.95 along c), with a birefringence of 0.486. That photon's energy lies above the direct gap, so the index there is the real part of a complex one, and can change fast with the wavelength. The mean index rises by 0.2857 from 656 to 486 nm, for an Abbe number of 12.7, which doesn't count, since the crystal absorbs at or near those wavelengths.", "Sunlight (AM1.5G) offers 69.0 mA/cm² above the band gap of 0.27 eV, of which a film 500 nm thick on a mirror, with no reflection at its front, absorbs 66.2. With only the radiative loss of a perfect absorber with that gap, the film's efficiency would be 3.7%.", "Without the coupling, by the same functional and shift, absorption would reach 1 per μm at 0.32 eV, which is at its band gap of 0.32 eV; at 589 nm the absorption would be 15 per μm and the index 4.64; the film's efficiency would be 5.7%.", "The shift exceeds the unshifted direct gap with the coupling, so the strength of the absorption near the edge is uncertain. The coupling could be strong enough here to have inverted the bands, which this crystal's symmetry wouldn't show. If it has, this isn't an ordinary insulator's spectrum. With the coupling the unshifted direct gap is under 0.15 eV. In this sum one k-point at so narrow a gap stands for its whole cell of the mesh, or is missed, so the absorption near the edge and the permittivity can be out several times over.", "The remaining notes are on the crystal's structure and ground state.", "Another structure of this formula, in space group Pnma, lies 30 meV per atom below the crystal.", "In r²SCAN, a gap as narrow as this crystal's is often half the real one, or less."], "on_the_method": {"known_error": "Our tests don't cover a spectrum that fails its checks."}}, "run_times": {"this_property": ["r²SCAN single point (6 atoms, 144 k-points): 12 s on 4 vCPUs (Intel Xeon).", "HSE06 single point with band energies, 3 runs (6 atoms, 196 k-points): from 20 s (bands at 2 k-points) to 24 s (bands at 3 k-points) on 16 vCPUs (AMD EPYC), summing to 67 s.", "r²SCAN+SOC single point with band energies (6 atoms, 320 k-points, with a search for the band edges over many further k-points): 20 s on 16 vCPUs (Intel Xeon).", "r²SCAN+SOC ground state and band symmetries (6 atoms, 256 k-points): 13 s on 16 vCPUs (AMD EPYC).", "r²SCAN+SOC single point with independent-particle optics (6 atoms, 320 k-points, 40,000-point k-mesh for the optics, 130 bands): 5.1 min on 16 vCPUs (AMD EPYC).", "r²SCAN single point with independent-particle optics (6 atoms, 320 k-points, 40,000-point k-mesh for the optics, 65 bands): 51 s on 16 vCPUs (AMD EPYC).", "r²SCAN single point with independent-particle optics (6 atoms, 847 k-points, 65 bands, k·p interpolation between the k-points): 78 s on 4 vCPUs (Intel Xeon).", "Together these used 2.1 vCPU-hours."]}}